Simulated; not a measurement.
{"formula": "Nb2Cu2GeSi", "space_group": "P4mm", "property": "orbital make-up of the electronic states", "method": {"name": "r²SCAN, with Löwdin's projections of the states", "program": "our DFT code", "known_error": "In our tests on 61 crystals, our DFT code and VASP agreed within 0.05 eV on a centre and 1 point on a share nine times in ten, but another choice of orbitals often changes a share by 10 to 60% of itself, and typically moves a centre by 0.1 eV, or by 0.3 for an early metal's d and 0.7 for a metal's p."}, "notes": ["Our DFT code projects the states on free atoms' orbitals, made orthogonal by Löwdin's method, and our own script averages over energy, so counts and shares are approximate.", "A shell's centre is the mean energy of the middle 80% of its filled states, over all its element's atoms, and its marks are the means around their 10% and 90% points. Its count includes its share of the bonds, so a formally empty shell has one too.", "Energies are from the Fermi level, and states are counted down to −12 eV, or −17 for Nb 4d, Ge 4s, Ge 4p and Si 3p. A shell may have gaps between its marks, so its centre is a mean and needn't be a level. Weight in a distant band can pull a mark far out, and the centre too.", "Densities of states are of both spins, and are converged to about 5%, except beside narrow peaks and in dips. Those at the Fermi level are averaged over about 0.1 eV, so beside a steep edge they take in its tail.", "The rest of the states lies in shells that aren't named, such as most elements' outer s, or in no orbital, as between the atoms. Most metals' empty p shells aren't projected on, so their neighbours' counts and shares take in part of that weight."], "structure": {"cell": {"a": 3.587, "c": 6.683}, "sites": [["Nb", "1a", 0, 0, 0], ["Nb", "1b", 0.5, 0.5, 0.2713], ["Cu", "2c", 0.5, 0, 0.6479], ["Ge", "1a", 0, 0, 0.3981], ["Si", "1b", 0.5, 0.5, 0.8813]], "relaxed_in": "r²SCAN", "starting_structure": "a calculated one from the Open Quantum Materials Database"}, "values": {"filled_shells": {"Nb 4d": {"electrons_per_atom": 4.4, "centre_eV": -2.64, "lower_mark_eV": -6.4, "upper_mark_eV": -0.7}, "Cu 3d": {"electrons_per_atom": 9.7, "centre_eV": -4.01, "lower_mark_eV": -5.4, "upper_mark_eV": -2.6}, "Ge 4s": {"electrons_per_atom": 1.3, "centre_eV": -10.02, "lower_mark_eV": -11.4, "upper_mark_eV": -5.6}, "Ge 4p": {"electrons_per_atom": 3.1, "centre_eV": -4.11, "lower_mark_eV": -6.5, "upper_mark_eV": -1.7}, "Si 3p": {"electrons_per_atom": 3.1, "centre_eV": -4.21, "lower_mark_eV": -6.6, "upper_mark_eV": -1.7}}, "states_at_the_fermi_level_per_eV_per_atom": 0.17, "mean_states_per_eV_per_atom_in_ranges_from_the_fermi_level": {"−1.5 to 0 eV": 0.39, "−0.3 to 0 eV": 0.2, "0 to 0.3 eV": 0.14, "0 to 1.5 eV": 0.48}, "shares_at_the_fermi_level_percent": {"Nb 4d": 77, "Cu 3d": 6, "Si 3p": 6, "Ge 4p": 5, "the rest": 7}, "states_at_the_fermi_level_per_eV_per_atom_of_its_element": {"Nb 4d": 0.39, "Cu 3d": 0.03, "Ge 4s": 0.004, "Ge 4p": 0.046, "Si 3p": 0.058}}, "ground_state": {"method": "r²SCAN", "program": "our DFT code", "energy_above_hull_meV_per_atom": 0, "magnetic_order": "none"}, "notes_on_the_results": {"notes": ["Within 1.5 eV of the Fermi level the density of states, per eV and atom and averaged over about 0.1 eV, is highest (0.84) at +1.35 eV. Within 1.5 eV of the Fermi level it is lowest (0.12) at +0.10 eV."]}, "run_times": {"this_property": ["Our DFT code, r²SCAN single point with density of states (6 atoms, 600 k-points, 3,240-point k-mesh for the density of states): 54 s on 4 vCPUs (AMD EPYC)."]}}